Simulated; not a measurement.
{"material": "amorphous SiO₂/largely crystalline HfO₂ with an oxide layer of Li, at 3.6×10¹⁴ cations/cm²", "family": "thinner and thicker dipole layers between amorphous silica and largely crystalline hafnia", "design": {"dopant": "Li", "codopant": null, "share": 50, "cations": 4}, "added_cations_1e14_per_cm2": {"Li": 3.63}, "method": "Learned potentials made this structure. NEP89 quenched the two films, and PET-MAD relaxed them, and then, with every mass set to 25 u, melted the middle of the stack at 5000 K, held it at 3200 K for 4.5 ps, cooled it to 1400 K in 9 ps and then to 100 K, and relaxed it. r²SCAN at 500 eV (PAW, Γ point, dipole correction) then relaxed it for up to 12 steps, towards 0.12 eV/Å. Atoms tagged 0 stayed where the potentials put them, and those tagged 2 moved as one body. The undoped stacks' and crystalline oxides' values were calculated beforehand in the DFT code, with the same PAW files. A threshold shift is the vacuum step of a blank, which is the same stack with a layer of HfO₂, less this stack's. The blank's layer has as many cations as this one. What HSE06 adds to the blank is taken from a blank with eight. No cell was tested for whether bonds still join the silica to the hafnia.", "check_against_measurements": "At this dose the method failed its check. With La, Al and Y, mean shifts from the blank were 0.165 V off, where predicting no shift gives 0.166, though the three came out in the measured order. From the stack with no layer, which wasn't the check's zero, they were 0.05 V off. The measured values were interpolated or scaled from other doses, and the other elements and quantities are unchecked at this one. No measured shift was compared for Li.", "limits": "There is no silicon channel, gate metal or fixed charge, and the layer was put at the interface by hand. The potentials have no explicit long-range electrostatics. PET-MAD's energies favour large dipoles more than r²SCAN's do, so it probably exaggerates differences between layers. The slab's free faces can set its gap. The melt's height is fixed by an assumed volume for each oxide, which the added thickness mostly repeats.", "note": "This is one small glass. Its step scatters from glass to glass by 0.6 to 1.2 V, depending on the layer, so only the mean of many is a prediction. A state's shares are as the DFT code divides it among the atoms, and another division would give other shares.", "zero_of_the_shifts": "The blank only adds HfO₂ to HfO₂, which should shift nothing, yet its vacuum step lies 0.21 ± 0.05 V from that of the stack with no layer, for an unknown cause. So the zero of these shifts is unsure by about that much, and those from the blank were mostly more negative than the measured ones.", "threshold_shift_of_all_cells_V": {"mean": -0.721, "standard_error": 0.085, "cells": 127, "mean_from_the_stack_with_no_layer": -0.509}, "r2SCAN": {"vacuum_step_hafnia_less_silica_eV": -1.995, "slab_gap_eV": 2.951, "highest_filled_state_shares": {"O": 0.94, "Si": 0.05, "Hf": 0.0, "Li": 0.01}, "lowest_empty_state_shares": {"O": 0.4, "Si": 0.0, "Hf": 0.6, "Li": 0.0}, "threshold_shift_V": 1.31, "largest_force_left_eV_per_angstrom": 0.205, "dopants": {"Li": {"effective_coordination_number": 3.13, "oxygen_bond_angstrom": 2.035, "share_of_its_oxygens_on_Si": 0.58, "share_of_its_oxygens_on_Hf": 0.67}}, "Si_O_Si_bridges": 43, "oxygens_on_one_Si": 10, "O_O_bonds": 0}, "structure_from_the_learned_potentials": {"cell_angstrom": [10.5, 10.5, 27.0], "elements": "O O O Si O Si Si Si O O O O O O Si O Si Si O O O O O O Si O Si O O Si Si Si O Si O O O Si Si O O O O O O O O Si O O O Si O Si O O O O O O Si O Si O Si O Si O Si O Si O O O O O O O Hf O O O O O O Hf Hf Hf O Hf O Hf O O Hf O O O O O O O O O O Hf O O Hf O O O O Hf O Hf Hf O O O O Hf O Hf O O Hf O O O Hf Hf O O Hf Hf Hf Hf O Hf Hf O O Hf O Li Li Li Li O", "tags": "101000111111111001111000110001010101111100111011101011100000001001110000112112112122122211111222121211211222112211112222212112211111212222212221111111", "positions_angstrom": [[6.121, 7.653, 11.387], [4.009, 0.845, 5.774], [0.541, 0.643, 14.595], [4.506, 9.771, 5.889], [3.148, 3.468, 6.242], [2.521, 4.906, 6.838], [3.851, 5.18, 9.744], [8.258, 3.041, 9.054], [5.043, 9.943, 12.339], [9.385, 4.884, 12.362], [7.547, 3.042, 12.965], [10.002, 10.083, 12.501], [2.987, 6.313, 10.532], [9.114, 7.605, 12.374], [5.984, 6.165, 14.363], [4.399, 2.02, 8.134], [7.486, 9.611, 6.08], [4.897, 2.372, 9.606], [5.097, 4.921, 13.779], [4.368, 1.199, 10.615], [7.564, 9.769, 12.006], [7.993, 0.663, 5.939], [10.472, 0.589, 6.324], [8.596, 8.468, 5.666], [6.149, 9.264, 11.4], [7.882, 6.107, 10.055], [9.773, 7.464, 6.222], [3.448, 8.718, 5.178], [9.188, 4.302, 8.352], [3.706, 0.019, 11.593], [3.411, 1.947, 6.837], [8.959, 6.225, 13.162], [0.634, 7.739, 5.333], [8.951, 3.359, 12.103], [2.069, 1.305, 7.495], [2.628, 0.471, 12.662], [3.17, 9.147, 10.764], [8.972, 9.056, 11.724], [2.331, 7.756, 10.971], [6.551, 2.794, 9.364], [2.666, 6.396, 6.13], [0.243, 10.16, 8.719], [9.15, 8.895, 10.142], [3.935, 3.596, 10.195], [10.066, 2.295, 12.654], [9.349, 5.873, 6.149], [6.002, 9.777, 9.85], [9.931, 0.9, 13.444], [1.021, 7.891, 10.03], [8.902, 1.745, 8.218], [5.327, 7.618, 14.337], [9.834, 4.478, 6.863], [5.367, 5.437, 10.288], [7.79, 2.624, 14.547], [8.787, 3.006, 10.57], [1.863, 9.152, 7.018], [10.144, 7.732, 7.799], [6.03, 9.548, 5.308], [9.42, 3.087, 6.058], [0.948, 4.583, 7.012], [9.185, 1.55, 6.617], [3.348, 5.159, 8.195], [6.439, 6.664, 10.085], [7.209, 9.273, 7.643], [2.166, 7.961, 5.904], [6.56, 2.564, 15.596], [10.39, 8.623, 9.142], [7.471, 6.058, 13.766], [1.078, 0.036, 7.379], [4.611, 9.432, 7.487], [5.838, 8.989, 8.441], [5.655, 7.423, 8.83], [0.741, 4.372, 18.244], [1.06, 8.404, 15.183], [1.78, 4.314, 21.77], [5.899, 0.862, 18.183], [6.233, 7.809, 17.978], [4.219, 0.805, 21.82], [9.967, 0.788, 16.391], [8.735, 6.331, 16.814], [1.815, 2.568, 19.813], [10.028, 6.401, 14.378], [1.779, 0.814, 21.766], [7.032, 7.809, 21.77], [0.425, 2.603, 16.518], [5.656, 4.308, 20.296], [0.408, 4.311, 20.294], [8.325, 6.058, 21.394], [8.292, 4.081, 17.79], [6.86, 2.6, 17.662], [8.973, 9.353, 16.59], [2.219, 6.152, 17.738], [5.896, 5.835, 16.008], [4.222, 4.307, 21.82], [5.656, 0.807, 20.298], [9.469, 0.81, 21.822], [3.22, 6.498, 15.704], [1.817, 9.559, 19.812], [8.592, 1.128, 14.463], [9.472, 4.309, 21.82], [3.132, 0.916, 17.955], [0.712, 7.886, 18.05], [9.788, 2.562, 20.004], [2.216, 4.68, 14.136], [8.902, 3.645, 15.102], [8.323, 9.557, 21.396], [9.793, 9.562, 20.006], [4.54, 2.557, 20.007], [7.181, 9.804, 17.626], [3.206, 4.429, 17.366], [7.066, 6.06, 19.811], [9.791, 6.06, 20.001], [0.827, 5.926, 16.298], [3.743, 4.414, 15.278], [5.995, 9.68, 16.152], [9.894, 4.446, 16.635], [8.322, 2.559, 21.397], [4.541, 9.556, 20.004], [7.068, 9.554, 19.813], [7.031, 4.311, 21.767], [1.781, 7.808, 21.764], [4.703, 8.117, 16.196], [1.817, 6.056, 19.808], [10.122, 7.727, 16.324], [1.946, 7.59, 12.564], [4.542, 6.057, 20.004], [0.405, 0.813, 20.297], [3.4, 7.812, 17.96], [3.368, 9.566, 16.043], [3.235, 2.503, 15.719], [2.311, 9.613, 17.743], [2.188, 2.64, 17.569], [9.473, 7.807, 21.817], [8.316, 1.168, 17.434], [0.408, 7.808, 20.292], [5.66, 7.806, 20.297], [3.072, 6.056, 21.392], [3.071, 2.559, 21.395], [4.221, 7.806, 21.821], [7.013, 5.854, 17.703], [3.073, 9.556, 21.394], [7.065, 2.558, 19.814], [7.028, 0.808, 21.767], [1.638, 6.598, 14.279], [0.612, 0.367, 17.925], [4.439, 0.688, 16.392], [1.591, 9.589, 13.572], [2.357, 1.538, 14.156], [5.675, 4.423, 11.967], [5.794, 4.267, 18.198]]}, "structure_after_r2SCAN": {"cell_angstrom": [10.5, 10.5, 27.0], "elements": "O O O Si O Si Si Si O O O O O O Si O Si Si O O O O O O Si O Si O O Si Si Si O Si O O O Si Si O O O O O O O O Si O O O Si O Si O O O O O O Si O Si O Si O Si O Si O Si O O O O O O O Hf O O O O O O Hf Hf Hf O Hf O Hf O O Hf O O O O O O O O O O Hf O O Hf O O O O Hf O Hf Hf O O O O Hf O Hf O O Hf O O O Hf Hf O O Hf Hf Hf Hf O Hf Hf O O Hf O Li Li Li Li O", "tags": "101000111111111001111000110001010101111100111011101011100000001001110000112112112122122211111222121211211222112211112222212112211111212222212221111111", "positions_angstrom": [[6.009, 7.619, 11.376], [4.009, 0.845, 5.774], [0.825, 0.462, 14.301], [4.506, 9.771, 5.889], [3.148, 3.468, 6.242], [2.521, 4.906, 6.838], [3.784, 5.158, 9.75], [8.301, 3.045, 9.052], [5.039, 9.924, 12.316], [9.895, 4.948, 12.184], [7.969, 3.158, 12.822], [10.05, 10.233, 12.108], [2.958, 6.364, 10.47], [9.424, 7.686, 12.233], [6.467, 6.07, 14.133], [4.399, 2.02, 8.134], [7.486, 9.611, 6.08], [4.924, 2.444, 9.58], [5.627, 4.822, 13.522], [4.56, 1.233, 10.586], [7.585, 9.626, 12.046], [7.993, 0.663, 5.939], [10.472, 0.589, 6.324], [8.596, 8.468, 5.666], [6.156, 9.214, 11.412], [7.703, 5.879, 10.403], [9.773, 7.464, 6.222], [3.448, 8.718, 5.178], [9.188, 4.302, 8.352], [3.796, 0.068, 11.458], [3.411, 1.947, 6.837], [9.422, 6.287, 12.98], [0.634, 7.739, 5.333], [9.377, 3.43, 11.97], [2.069, 1.305, 7.495], [2.713, 0.588, 12.479], [3.243, 9.231, 10.586], [9.019, 9.086, 11.586], [2.407, 7.853, 10.891], [6.601, 2.882, 9.388], [2.666, 6.396, 6.13], [0.243, 10.16, 8.719], [9.044, 8.842, 10.003], [3.837, 3.566, 10.148], [10.498, 2.358, 12.51], [9.349, 5.873, 6.149], [6.046, 9.742, 9.864], [10.246, 0.9, 13.177], [1.007, 7.975, 10.079], [8.902, 1.745, 8.218], [5.784, 7.51, 14.099], [9.834, 4.478, 6.863], [5.301, 5.394, 10.208], [8.203, 2.652, 14.362], [8.987, 2.996, 10.501], [1.863, 9.152, 7.018], [10.144, 7.732, 7.799], [6.03, 9.548, 5.308], [9.42, 3.087, 6.058], [0.948, 4.583, 7.012], [9.185, 1.55, 6.617], [3.348, 5.159, 8.195], [6.357, 6.622, 10.116], [7.209, 9.273, 7.643], [2.166, 7.961, 5.904], [6.967, 2.569, 15.399], [10.382, 8.634, 9.122], [7.994, 6.021, 13.666], [1.078, 0.036, 7.379], [4.611, 9.432, 7.487], [5.838, 8.989, 8.441], [5.655, 7.423, 8.83], [1.298, 4.212, 17.991], [1.684, 8.406, 15.338], [2.341, 4.153, 21.516], [6.402, 0.709, 17.945], [6.734, 7.669, 17.762], [4.78, 0.644, 21.566], [10.428, 0.637, 16.145], [9.243, 6.171, 16.64], [2.376, 2.406, 19.559], [10.532, 6.567, 14.159], [2.34, 0.653, 21.512], [7.593, 7.648, 21.517], [0.889, 2.457, 16.236], [6.218, 4.147, 20.043], [0.97, 4.15, 20.04], [8.886, 5.896, 21.14], [8.782, 3.926, 17.602], [7.332, 2.456, 17.437], [9.456, 9.221, 16.375], [2.728, 5.987, 17.477], [6.37, 5.754, 15.781], [4.783, 4.146, 21.567], [6.218, 0.645, 20.044], [10.031, 0.649, 21.568], [3.722, 6.367, 15.486], [2.378, 9.398, 19.558], [8.953, 1.154, 14.236], [10.034, 4.148, 21.566], [3.572, 0.753, 17.544], [1.18, 7.664, 17.877], [10.349, 2.401, 19.75], [2.71, 4.694, 13.806], [9.342, 3.642, 14.921], [8.884, 9.396, 21.142], [10.354, 9.401, 19.753], [5.101, 2.396, 19.753], [7.685, 9.677, 17.386], [3.726, 4.279, 17.074], [7.628, 5.898, 19.557], [10.352, 5.898, 19.747], [1.304, 5.772, 16.032], [4.236, 4.326, 14.964], [6.586, 9.508, 15.871], [10.375, 4.296, 16.471], [8.883, 2.398, 21.143], [5.103, 9.395, 19.75], [7.629, 9.392, 19.559], [7.593, 4.15, 21.513], [2.342, 7.647, 21.51], [5.256, 7.992, 15.973], [2.379, 5.895, 19.554], [10.578, 7.599, 16.159], [2.242, 7.75, 12.526], [5.103, 5.896, 19.75], [0.967, 0.652, 20.043], [3.876, 7.686, 17.682], [3.953, 9.434, 15.733], [3.627, 2.436, 15.344], [2.742, 9.405, 17.345], [2.683, 2.492, 17.245], [10.034, 7.646, 21.563], [8.78, 1.055, 17.14], [0.97, 7.647, 20.038], [6.221, 7.645, 20.043], [3.634, 5.895, 21.139], [3.633, 2.397, 21.142], [4.783, 7.645, 21.567], [7.503, 5.709, 17.464], [3.634, 9.394, 21.141], [7.626, 2.396, 19.56], [7.59, 0.647, 21.513], [2.141, 6.569, 14.131], [1.073, 0.216, 17.676], [4.797, 0.619, 15.903], [2.222, 9.671, 13.701], [2.5, 1.925, 13.708], [6.6, 4.535, 11.544], [6.289, 4.132, 17.958]]}, "run_times": ["melt and quench of 2 cells with the learned potential PET-MAD, 64 runs (150 atoms): 2,123 to 4,184 s each on 4 vCPUs (AMD EPYC, Intel Xeon).", "r²SCAN relaxation, 127 runs (150 atoms): 63 to 584 s each on 16 vCPUs (AMD EPYC, Intel Xeon).", "HSE06 single point, 4 runs (150 atoms): 293 to 664 s each on 16 vCPUs (AMD EPYC)."]}